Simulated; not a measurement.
{"material": "Pd(001) on OsO₂(110) (rutile structure)", "family": "metal films on metallic oxides", "design": {"metal": "Pd(001)", "substrate": "OsO2(110)"}, "interface": "Pd(001) on OsO₂(110) (rutile structure)", "metal_structure": "fcc", "model": "A clean film on a clean face, at 0 K. It is strained to a common cell with at least six of its atoms to a layer, and never to a smaller one or a multiple of that, even where the two lattices match, so it usually meets the face at many different sites. The work of adhesion is the work to part them, or twice the metal's surface energy if that is less. The contact angle follows from it by the Young–Dupré equation.", "method": "r²SCAN+rVV10 with PAW at 450 eV, in the DFT code. The learned potential PET-MAD searched for the face's reconstruction and the film's placing, and DFT relaxed the lowest that it found, with the ceramic's lower half held and the film's outer layers rigid. There is no dipole correction. Each material's crystal and surface energy, and an insulator's band edges, were calculated once beforehand, and aren't among this design's timed runs.", "check_against_measurements": {"summary": "No measurement of wetting was found for these crystals, so the values are unchecked. On insulating oxides and halides, the same method's changes were 0.73 J/m² off, against 0.84 for predicting none.", "properties": {}}, "caution": "Some of these results are doubtful; see the notes after them.", "work_of_adhesion_J_per_m2": 2.11, "work_to_part_J_per_m2": 2.11, "work_to_part_before_sides_relax_J_per_m2": 2.47, "work_to_part_by_PET_MAD_J_per_m2": 1.41, "given_back_as_sides_relax_J_per_m2": {"film": 0.11, "ceramic": 0.26}, "contact_angle_degrees": 90, "metal_surface_energy_J_per_m2": 2.1, "ceramic_surface_energy_mean_of_both_faces_J_per_m2": 2.04, "first_layer_above_highest_ceramic_atom_angstrom": 1.53, "first_layer_to_nearest_ceramic_atom": {"Pd–O": {"least_angstrom": 1.99, "mean_angstrom": 2.43, "film_atoms": 8, "film_atoms_near_the_least": 4, "near_means_within_angstrom": 0.35}, "Pd–Os": {"least_angstrom": 2.6, "mean_angstrom": 2.9, "film_atoms": 8, "film_atoms_near_the_least": 4, "near_means_within_angstrom": 0.35}}, "in_the_top_angstrom_of_a_cell_of_the_bare_face": "1 O", "area_angstrom2": 60.3, "film_principal_strains": [0.0688, -0.0691], "angle_as_laid_between_film_shortest_in_plane_bond_and_face_shortest_repeat_degrees": 33.3, "k_mesh": [4, 3, 1], "crystals": ["OsO₂ is indexed in P42/mnm, with a = 4.453 Å, c = 3.190 Å, as DFT relaxed it. It started from the Crystallography Open Database's entry 9007542, which PET-MAD relaxed first."], "structure_relaxed_by_PET_MAD": {"cell_angstrom": [[-6.298, 0.0, 0.0], [0.0, -9.571, 0.0], [0.0, 0.0, 27.156]], "elements": ["O", "O", "O", "Os", "Os", "Os", "Os", "Os", "Os", "O", "O", "O", "O", "O", "O", "O", "O", "O", "O", "O", "O", "Os", "Os", "Os", "Os", "Os", "Os", "O", "O", "O", "O", "O", "O", "O", "O", "O", "O", "O", "O", "Os", "Os", "Os", "Os", "Os", "Os", "O", "O", "O", "O", "O", "O", "O", "O", "O", "Pd", "Pd", "Pd", "Pd", "Pd", "Pd", "Pd", "Pd", "Pd", "Pd", "Pd", "Pd", "Pd", "Pd", "Pd", "Pd", "Pd", "Pd", "Pd", "Pd", "Pd", "Pd", "Pd", "Pd", "Pd", "Pd", "Pd", "Pd", "Pd", "Pd", "Pd", "Pd"], "positions_angstrom": [[-3.152, -6.38, 5.5], [-3.152, -3.189, 5.5], [-3.152, -9.57, 5.5], [-0.003, -6.379, 6.724], [-0.003, -3.189, 6.724], [-0.003, -9.57, 6.724], [-3.152, -4.784, 6.574], [-3.152, -1.594, 6.574], [-3.152, -7.974, 6.574], [-5.106, -4.784, 6.613], [-5.106, -1.594, 6.613], [-5.106, -7.975, 6.613], [-1.198, -4.784, 6.614], [-1.198, -1.594, 6.614], [-1.198, -7.975, 6.614], [-3.151, -6.38, 7.866], [-3.151, -3.189, 7.866], [-3.151, -9.57, 7.866], [-0.0, -6.38, 8.607], [-0.0, -3.19, 8.607], [-0.0, -9.571, 8.607], [-3.149, -6.381, 9.802], [-3.149, -3.19, 9.802], [-3.149, 0.0, 9.802], [0.0, -4.786, 9.802], [0.0, -1.595, 9.802], [0.0, -7.976, 9.802], [-1.941, -4.786, 9.802], [-1.941, -1.595, 9.802], [-1.941, -7.976, 9.802], [-4.356, -4.786, 9.802], [-4.356, -1.595, 9.802], [-4.356, -7.976, 9.802], [-0.008, -6.386, 11.054], [-0.007, -3.195, 11.066], [-0.009, -9.575, 11.039], [-3.133, -6.372, 11.724], [-3.14, -3.189, 11.736], [-3.125, -9.565, 11.725], [0.006, -6.392, 13.054], [0.016, -3.202, 13.063], [-0.009, -9.587, 13.028], [-3.162, -4.78, 12.953], [-3.161, -1.585, 12.94], [-3.157, -7.974, 12.935], [-5.105, -4.801, 12.979], [-5.103, -1.585, 12.942], [-5.109, -8.001, 12.973], [-1.198, -4.799, 13.066], [-1.204, -1.621, 13.012], [-1.195, -7.986, 13.029], [-3.179, -6.375, 14.053], [-3.299, -3.147, 14.127], [-3.194, -9.548, 14.077], [-6.467, -10.187, 15.51], [-4.128, -9.123, 15.853], [-7.978, -7.982, 15.828], [-7.183, -13.963, 15.605], [-5.011, -12.586, 15.549], [-8.694, -11.66, 15.816], [-5.737, -16.246, 15.56], [-9.604, -15.15, 15.91], [-8.334, -9.832, 17.728], [-5.992, -8.572, 17.692], [-3.636, -7.386, 17.801], [-9.138, -13.383, 17.767], [-6.756, -12.178, 17.656], [-4.426, -11.002, 17.736], [-7.544, -15.736, 17.732], [-5.234, -14.504, 17.676], [-6.376, -10.38, 19.71], [-4.015, -9.184, 19.71], [-7.951, -7.987, 19.71], [-7.164, -13.969, 19.71], [-4.802, -12.773, 19.71], [-8.738, -11.576, 19.71], [-5.589, -16.362, 19.71], [-9.525, -15.165, 19.71], [-8.344, -9.782, 21.656], [-5.983, -8.585, 21.656], [-3.621, -7.389, 21.656], [-9.132, -13.371, 21.656], [-6.77, -12.174, 21.656], [-4.408, -10.978, 21.656], [-7.557, -15.764, 21.656], [-5.196, -14.567, 21.656]]}, "structure_relaxed_by_DFT": {"cell_angstrom": [[-6.298, 0.0, 0.0], [0.0, -9.571, 0.0], [0.0, 0.0, 27.156]], "elements": ["O", "O", "O", "Os", "Os", "Os", "Os", "Os", "Os", "O", "O", "O", "O", "O", "O", "O", "O", "O", "O", "O", "O", "Os", "Os", "Os", "Os", "Os", "Os", "O", "O", "O", "O", "O", "O", "O", "O", "O", "O", "O", "O", "Os", "Os", "Os", "Os", "Os", "Os", "O", "O", "O", "O", "O", "O", "O", "O", "O", "Pd", "Pd", "Pd", "Pd", "Pd", "Pd", "Pd", "Pd", "Pd", "Pd", "Pd", "Pd", "Pd", "Pd", "Pd", "Pd", "Pd", "Pd", "Pd", "Pd", "Pd", "Pd", "Pd", "Pd", "Pd", "Pd", "Pd", "Pd", "Pd", "Pd", "Pd", "Pd"], "positions_angstrom": [[-3.152, -6.38, 5.5], [-3.152, -3.189, 5.5], [-3.152, -9.57, 5.5], [-0.003, -6.379, 6.724], [-0.003, -3.189, 6.724], [-0.003, -9.57, 6.724], [-3.152, -4.784, 6.574], [-3.152, -1.594, 6.574], [-3.152, -7.974, 6.574], [-5.106, -4.784, 6.613], [-5.106, -1.594, 6.613], [-5.106, -7.975, 6.613], [-1.198, -4.784, 6.614], [-1.198, -1.594, 6.614], [-1.198, -7.975, 6.614], [-3.151, -6.38, 7.866], [-3.151, -3.189, 7.866], [-3.151, -9.57, 7.866], [-0.0, -6.38, 8.607], [-0.0, -3.19, 8.607], [-0.0, -9.571, 8.607], [-3.149, -6.381, 9.802], [-3.149, -3.19, 9.802], [-3.149, 0.0, 9.802], [0.0, -4.786, 9.802], [0.0, -1.595, 9.802], [0.0, -7.976, 9.802], [-1.941, -4.786, 9.802], [-1.941, -1.595, 9.802], [-1.941, -7.976, 9.802], [-4.356, -4.786, 9.802], [-4.356, -1.595, 9.802], [-4.356, -7.976, 9.802], [-0.006, -6.388, 11.025], [-0.016, -3.2, 11.043], [-0.009, -9.579, 11.016], [-3.144, -6.372, 11.71], [-3.151, -3.196, 11.718], [-3.135, -9.567, 11.705], [-0.016, -6.395, 13.018], [-0.016, -3.202, 13.047], [-0.022, -9.592, 13.001], [-3.188, -4.784, 12.932], [-3.177, -1.593, 12.912], [-3.174, -7.984, 12.909], [-5.124, -4.802, 12.956], [-5.115, -1.603, 12.918], [-5.122, -8.005, 12.941], [-1.229, -4.812, 13.032], [-1.229, -1.618, 12.976], [-1.217, -7.992, 13.012], [-3.222, -6.392, 14.018], [-3.293, -3.151, 14.103], [-3.232, -9.562, 14.041], [-6.452, -10.253, 15.516], [-4.146, -9.082, 15.771], [-7.949, -8.001, 15.701], [-7.166, -13.975, 15.508], [-4.984, -12.592, 15.513], [-8.697, -11.682, 15.722], [-5.696, -16.255, 15.529], [-9.561, -15.14, 15.825], [-8.334, -9.83, 17.617], [-5.994, -8.562, 17.614], [-3.622, -7.372, 17.691], [-9.126, -13.386, 17.668], [-6.744, -12.18, 17.576], [-4.423, -10.978, 17.634], [-7.529, -15.744, 17.631], [-5.23, -14.503, 17.592], [-6.369, -10.373, 19.582], [-4.007, -9.177, 19.582], [-7.944, -7.98, 19.582], [-7.156, -13.962, 19.582], [-4.795, -12.766, 19.582], [-8.731, -11.57, 19.582], [-5.582, -16.355, 19.582], [-9.518, -15.159, 19.582], [-8.337, -9.775, 21.528], [-5.976, -8.579, 21.528], [-3.614, -7.382, 21.528], [-9.124, -13.364, 21.528], [-6.763, -12.168, 21.528], [-4.401, -10.971, 21.528], [-7.55, -15.757, 21.528], [-5.188, -14.56, 21.528]]}, "notes_on_the_results": {"known_limit": "There is no Hubbard U, and no spin unless the metal is a magnet, so the oxide's metal ions at the cut face may be poorly described. "}, "run_times": ["search of a film's placings with PET-MAD (86 atoms): 69 s on 16 vCPUs (AMD EPYC).", "r²SCAN+rVV10 relaxation of a slab, 5 runs (32 to 86 atoms): 27 to 249 s each on 16 vCPUs (AMD EPYC)."]}